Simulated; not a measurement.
{"material": "amorphous Si₇₁P₁₈Ge₁₁ oxide", "nominal_atomic_percent": {"Ge": 3.56, "O": 67.64, "P": 5.83, "Si": 22.98}, "how_its_cells_were_made": "The learned potential PET-MAD-S 1.6 cooled 6 melts of about 101 atoms (starting temperature 4100 to 4500 K) at 89 to 99 K/ps, with its pressure corrected to DFT's, to 45% of their starting temperature, and then to 300 K in a few ps. VASP, in r²SCAN+rVV10 without spin, then relaxed each glass's atoms and volume at 0 K. Springs kept the hot anions from pairing. So fast a quench leaves more disorder than a real glass has, and the composition may really crystallise or unmix.", "cell": "Number 6 of 6. One cell's values scatter about the glass's.", "atoms_in_the_cell": {"Ge": 3, "O": 69, "P": 6, "Si": 24}, "structure": {"method": "A learned potential's quench, last relaxed in r²SCAN+rVV10 by our DFT code.", "cubic_cell_side_angstrom": 11.451, "positions_angstrom": {"Ge": [[0.58, 7.09, 5.57], [0.11, 2.63, 8.55], [8.03, 1.19, 5.05]], "O": [[8.73, 2.28, 1.04], [9.59, 4.33, 11.22], [8.05, 3.93, 7.48], [5.81, 4.17, 8.85], [0.86, 8.18, 4.23], [11.05, 1.58, 2.23], [1.65, 1.89, 0.58], [4.87, 11.19, 10.96], [0.79, 3.89, 2.05], [5.53, 5.88, 1.02], [7.19, 10.43, 0.41], [0.43, 3.79, 9.86], [9.3, 11.3, 1.43], [4.6, 11.19, 8.34], [8.5, 9.35, 3.27], [3.84, 9.26, 5.17], [1.66, 3.42, 5.23], [9.15, 6.64, 7.37], [7.74, 4.65, 1.63], [9.11, 8.92, 0.83], [8.81, 8.51, 5.69], [5.11, 8.65, 0.01], [8.06, 10.97, 5.4], [9.03, 8.18, 9.54], [7.89, 6.15, 5.02], [5.14, 7.1, 5.36], [5.87, 3.03, 2.96], [6.02, 5.79, 3.53], [6.38, 1.74, 5.1], [2.39, 0.8, 5.52], [2.89, 4.06, 7.36], [4.12, 2.56, 4.73], [0.77, 8.98, 1.65], [8.76, 1.41, 3.51], [1.41, 10.87, 11.35], [0.29, 1.26, 9.77], [3.99, 6.43, 10.5], [6.39, 9.68, 9.41], [9.32, 10.56, 10.48], [4.65, 3.89, 11.02], [1.27, 6.45, 2.44], [7.11, 3.35, 10.82], [2.07, 1.89, 3.17], [9.78, 2.55, 8.51], [0.33, 4.09, 7.28], [1.7, 10.56, 7.67], [10.29, 7.47, 2.59], [5.37, 1.92, 9.73], [6.35, 9.1, 4.63], [11.39, 8.86, 10.58], [5.89, 4.15, 5.32], [0.44, 5.67, 0.15], [2.93, 5.05, 1.04], [2.89, 1.11, 9.89], [10.43, 6.01, 9.49], [1.67, 5.78, 5.94], [0.72, 1.62, 7.25], [0.09, 10.78, 5.94], [10.47, 6.42, 5.2], [7.71, 5.85, 9.29], [5.64, 9.02, 6.96], [2.46, 8.44, 11.18], [4.02, 8.67, 9.05], [10.59, 9.9, 8.26], [7.51, 1.51, 8.09], [6.37, 5.88, 6.94], [0.54, 8.15, 6.95], [7.65, 7.16, 2.0], [9.05, 2.1, 6.15]], "P": [[1.68, 4.31, 6.57], [8.72, 10.33, 0.42], [5.11, 8.63, 5.49], [5.75, 3.33, 10.11], [8.54, 2.44, 7.62], [5.59, 2.93, 4.39]], "Si": [[1.51, 0.92, 10.74], [7.0, 5.01, 8.08], [9.08, 6.67, 8.95], [8.87, 8.13, 2.28], [1.04, 2.3, 2.01], [9.48, 1.36, 2.1], [3.88, 8.04, 10.53], [1.3, 0.31, 6.58], [0.44, 7.8, 2.71], [6.71, 5.82, 2.12], [8.31, 3.71, 0.48], [5.9, 9.95, 10.94], [9.06, 6.9, 5.8], [4.26, 5.36, 0.22], [6.26, 5.81, 5.21], [7.93, 9.5, 4.78], [10.95, 4.9, 10.53], [1.16, 9.3, 0.1], [0.34, 9.73, 7.19], [4.38, 0.61, 9.68], [10.14, 9.33, 9.67], [2.56, 2.17, 4.68], [1.36, 5.25, 1.4], [5.13, 9.64, 8.35]]}}, "density": {"method": "The volume that VASP's r²SCAN+rVV10 gave after the learned potential's quench.", "known_error": "It was 4% from the measured density (root mean square) in 45 oxide glasses and dense films.", "g_per_cm3": 2.41}, "thermal_conductivity": {"method": "Calculated by the harmonic theory of Allen and Feldman, in r²SCAN+rVV10 without spin, by our plane-wave PAW DFT code. That relaxed the cell's atoms again at its volume, to 0.003 eV/Å, and found its force constants by perturbation theory, at 500 eV and Γ. They were interpolated to 4×4×4 wavevectors, with the long-ranged forces of the Born charges. A mode's diffusivity sums its couplings to the others by the heat flux, and we gave that sum's delta function a Gaussian's standard deviation of 1.5 meV, which is four spacings of the lower half of the modes. The modes have Bose–Einstein statistics, and the structure is frozen at every temperature. Anharmonicity, the long free paths of sound waves, any electrons' heat and a film's interfaces are left out.", "known_error": "It usually reads low, and it failed its check on films. For about 55 bulk oxide glasses at room temperature, it gave a median 0.8 of the measured value, and 0.65 to 1.1 for eight in ten. About a quarter of those were measured as diffusivities, which we multiplied by our own heat capacities. For 19 oxide and nitride films the median was 0.8 too, but that range was 0.5 to 1.6, and it predicted the changes between one laboratory's films no better than assuming none. In–Zn and In–Ga–Zn oxides read 0.45 to 0.75, and no oxide of Hf or Zr could be checked. Other temperatures are nearly unchecked, and the cold values can be much lower still, as Si₃N₄'s was at 100 K.", "at_300_k_w_per_m_k": 0.909, "along_x_y_and_z_at_300_k_w_per_m_k": [0.899, 0.998, 0.829], "by_temperature_w_per_m_k": {"100 K": 0.499, "150 K": 0.666, "200 K": 0.775, "250 K": 0.852, "300 K": 0.909, "400 K": 0.985, "500 K": 1.03, "600 K": 1.07}}, "dielectric_response": {"method": "Perturbation theory in r²SCAN+rVV10 by our DFT code, on a shifted 2×2×2 mesh, with the ions' part from the harmonic modes at Γ. One soft mode can dominate that part in a cell.", "known_error": "These weren't themselves checked against measurements. In 356 oxide cells both constants were a median 2% above those of a method in VASP, whose static constant erred by about 25% against measured oxides. That one was 1.6 to 1.8 times too high for five of nine films with much La or Zr, and only 0.4 to 0.6 of the four highest measured constants, those of Nb₂O₅, SrTa₂O₆, LaLuO₃ and a bismuth borate.", "electronic_dielectric_constant": 2.22, "static_dielectric_constant": 4.43, "mean_born_charges_e": {"Ge": 3.45, "O": -1.6, "P": 3.53, "Si": 3.3}}, "run_times": ["r²SCAN+rVV10 relaxation, perturbation theory with a field and Allen–Feldman sums in our DFT code (102 atoms): 500 s on 16 vCPUs (AMD EPYC)."]}